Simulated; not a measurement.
{"formula": "HfPdSb", "space_group": "Pnma", "property": "orbital make-up of the electronic states", "method": {"name": "r²SCAN, with Löwdin's projections of the states", "program": "our DFT code", "known_error": "In our tests on 61 crystals, our DFT code and VASP agreed within 0.05 eV on a centre and 1 point on a share nine times in ten, but another choice of orbitals often changes a share by 10 to 60% of itself, and typically moves a centre by 0.1 eV, or by 0.3 for an early metal's d and 0.7 for a metal's p."}, "notes": ["Our DFT code projects the states on free atoms' orbitals, made orthogonal by Löwdin's method, and our own script averages over energy, so counts and shares are approximate.", "A shell's centre is the mean energy of the middle 80% of its filled states, over all its element's atoms, and its marks are the means around their 10% and 90% points. Its count includes its share of the bonds, so a formally empty shell has one too.", "Energies are from the Fermi level, and states are counted down to −12 eV, or −17 for Hf 5d, Sb 5s and Sb 5p. A shell may have gaps between its marks, so its centre is a mean and needn't be a level. Weight in a distant band can pull a mark far out, and the centre too.", "Densities of states are of both spins, and are converged to about 5%, except beside narrow peaks and in dips. Those at the Fermi level are averaged over about 0.1 eV, so beside a steep edge they take in its tail.", "The rest of the states lies in shells that aren't named, such as most elements' outer s, or in no orbital, as between the atoms. Most metals' empty p shells aren't projected on, so their neighbours' counts and shares take in part of that weight.", "These states are calculated without spin–orbit coupling, which would split Hf 5d and Sb 5p."], "structure": {"cell": {"a": 6.642, "b": 4.393, "c": 7.951}, "sites": [["Hf", "4c", 0.0166, 0.25, 0.2078], ["Pd", "4c", 0.1662, 0.25, 0.5754], ["Sb", "4c", 0.2578, 0.25, 0.9]], "relaxed_in": "r²SCAN", "starting_structure": "a calculated one from the Materials Cloud three-dimensional crystals database, as copied in the data set Massive Atomic Diversity"}, "values": {"filled_shells": {"Hf 5d": {"electrons_per_atom": 3.2, "centre_eV": -2.75, "lower_mark_eV": -7.4, "upper_mark_eV": -0.4}, "Pd 4d": {"electrons_per_atom": 9.3, "centre_eV": -4.13, "lower_mark_eV": -5.8, "upper_mark_eV": -2.2}, "Sb 5s": {"electrons_per_atom": 1.4, "centre_eV": -11.14, "lower_mark_eV": -12.0, "upper_mark_eV": -6.8}, "Sb 5p": {"electrons_per_atom": 3.6, "centre_eV": -4.58, "lower_mark_eV": -6.8, "upper_mark_eV": -1.7}}, "states_at_the_fermi_level_per_eV_per_atom": 0.33, "mean_states_per_eV_per_atom_in_ranges_from_the_fermi_level": {"−1.5 to 0 eV": 0.41, "−0.3 to 0 eV": 0.39, "0 to 0.3 eV": 0.36, "0 to 1.5 eV": 0.65}, "shares_at_the_fermi_level_percent": {"Hf 5d": 69, "Pd 4d": 13, "Sb 5p": 8, "Sb 5s": 1, "the rest": 9}, "states_at_the_fermi_level_per_eV_per_atom_of_its_element": {"Hf 5d": 0.68, "Pd 4d": 0.13, "Sb 5s": 0.007, "Sb 5p": 0.08}}, "ground_state": {"method": "r²SCAN", "program": "our DFT code", "energy_above_hull_meV_per_atom": 117, "magnetic_order": "none"}, "notes_on_the_results": {"notes": ["Within 1.5 eV of the Fermi level the density of states, per eV and atom and averaged over about 0.1 eV, is highest (0.99) at +1.30 eV. Within 1.5 eV of the Fermi level it is lowest (0.31) at −0.05 eV."]}, "run_times": {"this_property": ["Our DFT code, r²SCAN single point with density of states (12 atoms, 240 k-points, 1,350-point k-mesh for the density of states): 46 s on 16 vCPUs (AMD EPYC)."]}}